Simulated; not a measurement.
{"formula": "Nb12PtZn3", "space_group": "Pmmm", "property": "Bader charges", "method": {"name": "r²SCAN, with Bader's analysis of the density", "program": "our DFT code", "known_error": "In our tests on over 100 crystals, our DFT code's and VASP's mean charges of an element differed by 0.01 e in the median, and by about 0.3 e at most, in perchlorates, where our DFT code's match a calculation with all the electrons."}, "notes": ["Sites are numbered by element in the order of the structure's list, and are given only where an element's atoms differ by 0.05 e or more.", "A Bader charge is not an oxidation state: in a salt it's usually smaller, and in an alloy it also counts how the atoms share the space.", "Our own script averages the atoms' charges, and gives any maximum of the density on a bond between two like atoms of a non-metal or metalloid to those atoms.", "Electrons between the atoms, as in an electride, count as an atom's unless the density has a maximum there.", "The values leave out spin–orbit coupling."], "structure": {"cell": {"a": 5.153, "b": 5.145, "c": 10.33}, "sites": [["Nb", "2m", 0, 0.2507, 0], ["Nb", "2n", 0, 0.251, 0.5], ["Nb", "2s", 0.5, 0, 0.1211], ["Nb", "2s", 0.5, 0, 0.3723], ["Nb", "4x", 0.2523, 0.5, 0.2515], ["Pt", "1f", 0.5, 0.5, 0], ["Zn", "1h", 0.5, 0.5, 0.5], ["Zn", "2q", 0, 0, 0.2501]], "relaxed_in": "r²SCAN", "starting_structure": "a calculated one from the Alexandria database"}, "values": {"mean_charges_e": {"Nb": 0.37, "Pt": -2.06, "Zn": -0.77}, "charges_of_unlike_sites_e": {"Nb1": 0.48, "Nb2": 0.25, "Nb3": 0.48, "Nb4": 0.28, "Nb5": 0.35}, "mean_basin_volumes_Å3": {"Nb": 16.9, "Pt": 22.9, "Zn": 16.2}}, "ground_state": {"method": "r²SCAN", "program": "our DFT code", "energy_above_hull_meV_per_atom": 50, "magnetic_order": "none"}, "run_times": {"this_property": ["Our DFT code, r²SCAN single point with Bader charges (16 atoms, 320 k-points): 23 s on 16 vCPUs (Intel Xeon)."]}}